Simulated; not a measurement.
{"formula": "Ni3GaGe3", "space_group": "R-3", "property": "orbital make-up of the electronic states", "method": {"name": "r²SCAN, with Löwdin's projections of the states", "program": "our DFT code", "known_error": "In our tests on 61 crystals, our DFT code and VASP agreed within 0.05 eV on a centre and 1 point on a share nine times in ten, but another choice of orbitals often changes a share by 10 to 60% of itself, and typically moves a centre by 0.1 eV, or by 0.3 for an early metal's d and 0.7 for a metal's p."}, "notes": ["Our DFT code projects the states on free atoms' orbitals, made orthogonal by Löwdin's method, and our own script averages over energy, so counts and shares are approximate.", "A shell's centre is the mean energy of the middle 80% of its filled states, over all its element's atoms, and its marks are the means around their 10% and 90% points. Its count includes its share of the bonds, so a formally empty shell has one too.", "Energies are from the Fermi level, and states are counted down to −12 eV, or −17 for Ga 4s, Ga 4p, Ge 4s and Ge 4p. A shell may have gaps between its marks, so its centre is a mean and needn't be a level. Weight in a distant band can pull a mark far out, and the centre too.", "Densities of states are of both spins, and are converged to about 5%, except beside narrow peaks and in dips. Those at the Fermi level are averaged over about 0.1 eV, so beside a steep edge they take in its tail.", "The rest of the states lies in shells that aren't named, such as most elements' outer s, or in no orbital, as between the atoms. Most metals' empty p shells aren't projected on, so their neighbours' counts and shares take in part of that weight."], "structure": {"cell": {"a": 7.067, "c": 14.011}, "sites": [["Ni", "18f", 0.0028, 0.3417, 0.4489], ["Ga", "6c", 0, 0, 0.1676], ["Ge", "18f", 0.0099, 0.3065, 0.6149]], "relaxed_in": "r²SCAN", "starting_structure": "a calculated one from the Alexandria database"}, "values": {"filled_shells": {"Ni 3d": {"electrons_per_atom": 8.9, "centre_eV": -2.6, "lower_mark_eV": -4.3, "upper_mark_eV": -1.4}, "Ga 4s": {"electrons_per_atom": 1.2, "centre_eV": -7.52, "lower_mark_eV": -10.9, "upper_mark_eV": -3.3}, "Ga 4p": {"electrons_per_atom": 2.2, "centre_eV": -4.97, "lower_mark_eV": -10.9, "upper_mark_eV": -1.3}, "Ge 4s": {"electrons_per_atom": 1.4, "centre_eV": -9.39, "lower_mark_eV": -12.2, "upper_mark_eV": -3.9}, "Ge 4p": {"electrons_per_atom": 2.8, "centre_eV": -4.53, "lower_mark_eV": -9.0, "upper_mark_eV": -1.4}}, "states_at_the_fermi_level_per_eV_per_atom": 0.24, "mean_states_per_eV_per_atom_in_ranges_from_the_fermi_level": {"−1.5 to 0 eV": 0.42, "−0.3 to 0 eV": 0.26, "0 to 0.3 eV": 0.28, "0 to 1.5 eV": 0.4}, "shares_at_the_fermi_level_percent": {"Ni 3d": 48, "Ge 4p": 30, "Ga 4p": 9, "Ge 4s": 6, "Ga 4s": 3, "the rest": 5}, "states_at_the_fermi_level_per_eV_per_atom_of_its_element": {"Ni 3d": 0.27, "Ga 4s": 0.045, "Ga 4p": 0.14, "Ge 4s": 0.032, "Ge 4p": 0.17}}, "ground_state": {"method": "r²SCAN", "program": "our DFT code", "energy_above_hull_meV_per_atom": 110, "magnetic_order": "none"}, "notes_on_the_results": {"notes": ["Within 1.5 eV of the Fermi level the density of states, per eV and atom and averaged over about 0.1 eV, is highest (1.21) at the lower end of that range. Within 1.5 eV of the Fermi level it is lowest (0.24) at the Fermi level."]}, "run_times": {"this_property": ["Our DFT code, r²SCAN single point with density of states (14 atoms, 7×7×7 k-mesh, 12×12×12 k-mesh for the density of states): 87 s on 16 vCPUs (Intel Xeon)."]}}